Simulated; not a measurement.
{"formula": "La4N2Se2S", "space_group": "C2/m", "property": "band gap", "method": {"name": "HSE06, without phonons or spin–orbit coupling, but for the values that name the coupling", "program": "dft", "known_error": "In our tests on 150 semiconductors to which it gave 1 to 4 eV, HSE06 missed the measured gap by 0.3 eV on average, and was up to about 1 eV too narrow in ionic ones."}, "values": {"band_gap_eV": 1.64, "gap_type": "direct", "valence_top_at": "Γ", "conduction_bottom_at": "Γ", "least_direct_gap_eV": 1.64, "band_gap_with_spin_orbit_eV": 1.62}, "structure": {"cell": {"a": 15.572, "b": 4.08, "c": 7.435, "beta": 109.98}, "sites": [["La", "4i", 0.2131, 0, 0.1705], ["La", "4i", 0.4632, 0, 0.2432], ["N", "4i", 0.3277, 0, 0.0183], ["Se", "4i", 0.1275, 0, 0.5377], ["S", "2a", 0, 0, 0]], "relaxed_in": "r²SCAN", "starting_structure": "a calculated one from the Alexandria database"}, "ground_state": {"method": "r²SCAN", "program": "dft", "energy_above_hull_meV_per_atom": 21, "band_gap_eV": 1.19, "magnetic_order": "none"}, "notes_on_the_results": {"notes": ["The gap with spin–orbit coupling is HSE06's, less the 0.02 eV that the coupling takes from the gap in r²SCAN on this structure."]}, "run_times": {"this_property": ["HSE06 single point with band energies (9 atoms, 80 k-points, bands at 4 k-points): 26 s on 16 vCPUs (AMD EPYC).", "r²SCAN+SOC single point with band energies (9 atoms, 48 k-points, with a search for the band edges over many further k-points): 14 s on 16 vCPUs (AMD EPYC).", "Together these used 11 vCPU-minutes.", "Of these, the runs added for a study of the band edges with spin–orbit coupling (methods run: r²SCAN+SOC) used 3.7 vCPU-minutes.", "A calculation may also rest on runs that weren't added for it."]}}